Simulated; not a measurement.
{"formula": "LaCrTeO6", "space_group": "P-31c", "property": "lattice thermal conductivity", "of": {"temperature_K": 300}, "method": {"name": "the phonons' Boltzmann equation with three-phonon, four-phonon and isotope scattering but none by spins, and wave-like tunnelling between branches, on forces from r²SCAN+U", "program": "The DFT code, phono3py 4.13 and FourPhonon 1.3, with our own scripts for the force constants", "known_error": "In our test of r²SCAN near 300 K on 44 crystals that are bonded in three dimensions, it lay typically 13% above single crystals' measured values and 50% above polycrystals', and one in ten was off by a factor of 2. None of those was a metal or a magnet, or held hydrogen."}, "notes": ["The crystal is taken as perfectly ordered, and any mixing of its elements on one kind of site, as in a solid solution, would usually lower the conductivity, and greatly if their masses differ widely.", "The conductivity is a mean over directions, for the perfect lattice as it is at 0 K, whether or not that survives to this temperature.", "The force constants were fitted to the forces in 40 randomly displaced supercells, with Born charges found by perturbation theory with PBEsol+U, on the crystal as relaxed in that, with a U of 2.8 eV on Cr.", "The strongest bonds set the cubic forces' share, which says little of a loosely held atom.", "The carriers' medians are weighted by the heat that each mode carries, and that of the free path needn't be the product of the other two. These medians follow whichever modes still carry the heat, so more scattering can raise them.", "Branches are counted from the lowest at each wavevector.", "The phonons' mesh has 405 wavevectors, and a listed mode's share of the heat is that of all its equivalent wavevectors together. The modes nearest Γ also stand for the longer waves that the mesh misses, so their shares, and those of the lowest frequencies, depend on the mesh.", "Tunnelling between branches is in the conductivity, and is left out of the shares of the heat and of the medians.", "The grains' walls are taken to scatter every phonon. The values by axis within one grain have the bulk crystal's tunnelling.", "The heat capacity and the diffusivity too are the vibrations' alone.", "Wavevectors q are in the reciprocal axes of the conventional cell.", "The values leave out spin–orbit coupling.", "The remaining notes are on the crystal's structure and ground state.", "In our tests on oxides, the gap in r²SCAN with a U missed measured ones by 0.5 eV on average, and was about as often too wide as too narrow.", "r²SCAN+U can choose the wrong magnetic order, or give one to a crystal that really has none."], "caution": "Some of these results are doubtful; see the notes after them.", "values": {"conductivity_W_per_m_K": 7.8, "conductivity_by_axis_W_per_m_K": {"a": 8.6, "b": 8.6, "c": 6.2}, "isotopically_pure_conductivity_W_per_m_K": 7.8, "conductivity_in_100_nm_grains_W_per_m_K": 5.7, "conductivity_by_axis_within_one_100_nm_grain_W_per_m_K": {"a": 6.2, "b": 6.2, "c": 4.4}, "frequency_below_which_heat_is_carried_in_100_nm_grains_cm-1": {"50%": 84, "90%": 319}, "percent_of_heat_by_the_lowest_three_branches_in_100_nm_grains": 46, "lattice_thermal_diffusivity_mm2_per_s": 3.4, "isochoric_heat_capacity_MJ_per_m3_K": 2.29, "heat_carriers": {"median_free_path_nm": 25, "median_speed_km_per_s": 2.7, "median_lifetime_ps": 9.8, "percent_of_heat_capacity_that_carries_half_the_heat": 2.3}, "frequency_below_which_heat_is_carried_cm-1": {"50%": 72, "90%": 296}, "percent_of_heat_by_frequency_cm-1": {"0 to 50": 20, "50 to 100": 49, "100 to 150": 10, "150 to 200": 6, "200 to 250": 3, "250 to 300": 2, "300 to 350": 6, "over 350": 4}, "percent_of_heat_by_branch": {"1": 15, "2": 18, "3": 23, "4": 6, "5": 7, "6": 4, "7 to 54": 26}, "modes_that_carry_the_most_heat": [{"branch": 3, "at": "q = (1/9, 0, 0)", "equivalent_wavevectors": 6, "frequency_cm-1": 55, "speed_km_per_s": 6.4, "lifetime_ps": 30, "percent_of_heat": 8.0}, {"branch": 3, "at": "q = (1/9, 0, 1/5)", "equivalent_wavevectors": 12, "frequency_cm-1": 64, "speed_km_per_s": 5.9, "lifetime_ps": 13, "percent_of_heat": 4.7}, {"branch": 2, "at": "q = (1/9, 0, 1/5)", "equivalent_wavevectors": 12, "frequency_cm-1": 33, "speed_km_per_s": 3.5, "lifetime_ps": 33, "percent_of_heat": 4.2}, {"branch": 1, "at": "q = (1/9, 0, 1/5)", "equivalent_wavevectors": 12, "frequency_cm-1": 33, "speed_km_per_s": 3.6, "lifetime_ps": 26, "percent_of_heat": 3.6}, {"branch": 3, "at": "q = (0, 0, 1/5)", "equivalent_wavevectors": 2, "frequency_cm-1": 36, "speed_km_per_s": 5.5, "lifetime_ps": 53, "percent_of_heat": 2.8}, {"branch": 2, "at": "q = (1/9, 0, 0)", "equivalent_wavevectors": 6, "frequency_cm-1": 32, "speed_km_per_s": 3.8, "lifetime_ps": 20, "percent_of_heat": 1.8}, {"branch": 5, "at": "q = (1/9, 0, 2/5)", "equivalent_wavevectors": 12, "frequency_cm-1": 84, "speed_km_per_s": 4.7, "lifetime_ps": 10, "percent_of_heat": 1.8}, {"branch": 2, "at": "q = (1/9, 0, 2/5)", "equivalent_wavevectors": 12, "frequency_cm-1": 52, "speed_km_per_s": 3.4, "lifetime_ps": 15, "percent_of_heat": 1.4}], "heat_capacity_weighted_anharmonic_linewidth_percent_of_frequency": 0.94, "cubic_forces_at_classical_thermal_displacements_percent_of_harmonic": 14, "four_phonon_percent_of_heat_carrying_phonons_scattering": 5, "tunnelling_percent_of_conductivity": 4}, "structure": {"cell": {"a": 5.173, "c": 10.422}, "sites": [["La", "2b", 0, 0, 0], ["Cr", "2c", "1/3", "2/3", 0.25], ["Te", "2d", "2/3", "1/3", 0.25], ["O", "12i", 0.0089, 0.3757, 0.6462]], "relaxed_in": "r²SCAN+U (U = 1 eV on Cr)", "starting_structure": "a calculated one from the Materials Project"}, "ground_state": {"method": "r²SCAN+U", "program": "dft", "energy_above_hull_meV_per_atom": 0, "magnetic_order": "antiferromagnetic"}, "notes_on_the_results": {"notes": ["The forces are those of the antiferromagnetic state that was calculated, at 0 K. Its spins then have less symmetry than the crystal, so the fit averages the force constants over their domains, and misses the harmonic forces by 0.9%. Heat that the spins carry is left out, and so is their scattering of phonons. That scattering would lower the lattice's part, above all where the spins are disordered. In our test at 300 K, MnF₂, MnO and MnTe, and NiO and Fe₂O₃ with a U, came out at 0.7 to 1.4 times their measured conductivities, but Cr₂O₃ at 3.4 times.", "The conductivity would be 5% higher without four-phonon scattering, and 1% higher in the relaxation-time approximation.", "Our own correction for the longest sound waves, which phono3py's mesh samples poorly, gives 11% of the conductivity.", "Tunnelling isn't calculated again for the mean values without four-phonon scattering, with one isotope of each element and in grains, but is held at 0.29 W/(m K).", "By the fitted force constants, the lowest optical mode at Γ is 86 cm⁻¹, moving the atoms mostly perpendicular to c, with 46% of its kinetic energy on Te, 35% on O and 19% on Cr; and the lowest mode of the waves that double the cell, at M, is 38 cm⁻¹, moving the atoms mostly perpendicular to c, with 55% of its kinetic energy on La, 20% on Te and 18% on O. Under 40 cm⁻¹ the fit can be off by tens of cm⁻¹, and can hide a weak instability.", "A separate calculation of its harmonic spectrum, by frozen waves, found no imaginary mode at its own wavevectors."]}, "run_times": {"this_property": ["Drawing of randomly displaced supercells: 5 s on 4 vCPUs (Intel Xeon).", "r²SCAN+U single point, 44 runs (spin-polarised): from 36 s (180 atoms, 1 k-point) to 2.1 min (180 atoms, 4 k-points) on 16 vCPUs (AMD EPYC), summing to 52 min.", "PBEsol+U single point (36 atoms, 24 k-points, spin-polarised): 22 s on 4 vCPUs (AMD EPYC).", "PBEsol+U single point (36 atoms, 90 k-points, spin-polarised): 29 s on 16 vCPUs (AMD EPYC).", "PBEsol+U relaxation (36 atoms, 24 k-points, spin-polarised, 6 steps): 24 s on 16 vCPUs (AMD EPYC).", "PBEsol+U single point with band energies, 3 runs (36 atoms, 90 k-points, spin-polarised): from 21 s (bands at 10 k-points) to 62 s (bands at 75 k-points) on 16 vCPUs (AMD EPYC), summing to 1.9 min.", "PBEsol+U DFPT permittivity and Born charges with their ground state (36 atoms, 45 k-points, 96-point k-mesh for the field's response in a reduced basis, spin-polarised): 7.3 min on 32 vCPUs (AMD EPYC).", "phono3py and FourPhonon, phonon Boltzmann transport with three-phonon scattering and randomly sampled four-phonon processes, after a fit of force constants to given forces (18 atoms, 405 three-phonon q-points): 4.4 min on 16 vCPUs (AMD EPYC).", "Together these used 20 vCPU-hours."]}}